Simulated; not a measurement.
{"formula": "CaMg2MnS4", "space_group": "I4/mmm", "property": "effective masses", "method": {"name": "r²SCAN without spin–orbit coupling or phonons, as the bare bands' conductivity masses, averaged over each edge's carriers at 300 K", "program": "The DFT code and BoltzTraP2 26.3.1", "known_error": "We have no test on magnets, whose masses depend strongly on the functional."}, "notes": ["A carrier's mass is the harmonic mean over directions.", "The distance to the next band is the least at one k-point, among the states within 0.1 eV of the edge.", "The moments are held in their order, which a real crystal may have lost at 300 K. Another order, even of nearly the same energy, can halve or double a heavy mass.", "The remaining notes are on the crystal's structure and ground state.", "r²SCAN can choose the wrong magnetic order, or give one to a crystal that really has none."], "caution": "The crystal's structure or ground state is in some doubt; see the notes after the results.", "values": {"electron_mass_mₑ": 0.71, "electron_masses_by_direction_mₑ": {"in the ab plane": 0.61, "along c": 1.1}, "electron_density_of_states_mass_mₑ": 0.92, "effective_density_of_conduction_states_at_300_K_per_cm3": 2.2e+19, "distance_to_the_next_conduction_band_of_its_spin_eV": 0.04, "hole_mass_mₑ": 1.4, "hole_masses_by_direction_mₑ": {"in the ab plane": 3.5, "along c": 0.62}, "hole_density_of_states_mass_mₑ": 4.3, "effective_density_of_valence_states_at_300_K_per_cm3": 2.2e+20, "distance_to_the_next_valence_band_of_its_spin_eV": 0.26}, "structure": {"cell": {"a": 5.374, "c": 10.542}, "sites": [["Ca", "2a", 0, 0, 0], ["Mg", "4d", 0, 0.5, 0.25], ["Mn", "2b", 0, 0, 0.5], ["S", "4c", 0, 0.5, 0], ["S", "4e", 0, 0, 0.2623]], "relaxed_in": "r²SCAN", "starting_structure": "a calculated one from the Alexandria database"}, "ground_state": {"method": "r²SCAN", "program": "dft", "energy_above_hull_meV_per_atom": 61, "magnetic_order": "antiferromagnetic"}, "notes_on_the_results": {"notes": ["The magnetic cell is twice as large as the crystal's primitive cell. That folds the bands, so the next band can be the same one, brought from another wavevector.", "The remaining notes are on the crystal's structure and ground state.", "Without a U, the gap in r²SCAN of a compound with moments on an open d shell can be several times too narrow."]}, "run_times": {"this_property": ["r²SCAN single point with band energies, 6 runs (16 atoms, 128 k-points, spin-polarised): from 14 s (bands at 42 k-points) to 40 s (bands at 320 k-points) on 16 vCPUs (AMD EPYC), summing to 3.0 min.", "BoltzTraP2, band interpolation and Boltzmann transport (16 atoms, 12 bands, 609 irreducible k-points): 24 s on 4 vCPUs (AMD EPYC).", "Together these used 49 vCPU-minutes."]}}